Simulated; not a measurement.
{"formula": "MgHfF6", "space_group": "Fm-3m", "property": "phonon spectrum", "method": {"name": "harmonic phonons by finite displacements in r²SCAN", "program": "Our DFT code for the forces and phonopy 4.13 for the interpolation, with our own scripts for the force constants and sums", "known_error": "In our tests of r²SCAN, 11 of 136 crystals with a measured structure had an imaginary mode, and in 7 crystals whose lowest mode was at 20i to 73i cm⁻¹, VASP's lay within 9 cm⁻¹ of it."}, "notes": ["The force constants are from frozen waves at 8 distinct wavevectors, on a superlattice that is at least 22 Å across.", "The LO–TO splitting is from Born charges and ε∞ found by perturbation theory in our DFT code with r²SCAN.", "The zone's boundary is listed only where a wave doubles the cell.", "The dispersion's lines are in the reciprocal axes of the conventional cell, and run from Γ up to the wave that doubles the primitive cell. A point with * is interpolated, which is least sure for the lowest branches, and can make a real mode imaginary. At ζ = 0 the longitudinal modes have their shift for that direction.", "A negative frequency is an imaginary one.", "The values leave out spin–orbit coupling.", "The remaining notes are on the crystal's structure and ground state.", "The gap of a halide in r²SCAN is typically 25 to 35% too narrow, by our tests."], "caution": "Some of these results are doubtful; see the notes after them.", "structure": {"cell": {"a": 7.952}, "sites": [["Mg", "4a", 0, 0, 0], ["Hf", "4b", 0.5, 0.5, 0.5], ["F", "24e", 0.2486, 0, 0]], "relaxed_in": "r²SCAN", "starting_structure": "a calculated one, made by putting other elements into a structure from the Materials Project or the Crystallography Open Database and relaxing it with the learned potential PET-OMat"}, "values": {"has_imaginary_modes": true, "most_imaginary_frequency_cm-1": -21, "most_imaginary_at": "Γ", "highest_frequency_cm-1": 677, "optical_frequencies_at_gamma_cm-1": [-21, -21, -21, 143, 143, 143, 192, 192, 192, 261, 261, 261, 357, 357, 357, 523, 523, 529, 529, 529, 668], "frequencies_at_zone_boundary_cm-1": {"X": [-20, 54, 54, 90, 149, 159, 159, 163, 163, 184, 184, 193, 198, 198, 266, 371, 371, 398, 523, 529, 529, 532, 612, 649], "L": [86, 86, 99, 103, 110, 110, 132, 158, 158, 213, 213, 226, 226, 231, 252, 339, 339, 379, 491, 491, 557, 557, 633, 677]}, "dispersion_cm-1": {"(ζ, 0, 0)": {"ζ = 0": [-21, -21, -21, 0, 0, 0, 143, 143, 143, 192, 192, 245, 261, 261, 261, 357, 357, 374, 523, 523, 529, 529, 646, 668], "ζ = 1/6*": [-21, 17, 17, 23, 23, 47, 143, 144, 144, 192, 192, 243, 258, 258, 261, 358, 358, 371, 522, 523, 529, 529, 644, 669], "ζ = 1/4*": [-21, 24, 24, 41, 41, 69, 144, 146, 146, 192, 192, 240, 255, 255, 262, 360, 360, 368, 522, 522, 529, 529, 642, 670], "ζ = 1/2": [-21, 40, 40, 89, 89, 116, 146, 153, 153, 190, 190, 218, 239, 239, 264, 364, 364, 367, 523, 526, 529, 529, 630, 666], "ζ = 3/4*": [-20, 50, 50, 112, 131, 131, 148, 161, 161, 187, 187, 196, 215, 215, 265, 369, 369, 385, 524, 528, 528, 530, 618, 655], "ζ = 1": [-20, 54, 54, 90, 149, 159, 159, 163, 163, 184, 184, 193, 198, 198, 266, 371, 371, 398, 523, 529, 529, 532, 612, 649]}, "(ζ, ζ, 0)": {"ζ = 0": [-21, -21, -21, 0, 0, 0, 143, 143, 143, 192, 192, 245, 261, 261, 261, 357, 357, 374, 523, 523, 529, 529, 646, 668], "ζ = 1/4*": [34, 35, 47, 57, 67, 78, 137, 148, 155, 191, 193, 241, 251, 255, 257, 346, 363, 372, 502, 522, 529, 548, 640, 671], "ζ = 1/2": [62, 79, 89, 98, 107, 121, 129, 160, 171, 189, 192, 227, 237, 237, 243, 339, 368, 375, 491, 525, 529, 557, 631, 669], "ζ = 3/4*": [57, 82, 83, 97, 120, 141, 152, 163, 169, 184, 187, 202, 213, 221, 254, 358, 369, 391, 502, 527, 531, 548, 621, 655], "ζ = 1": [-20, 54, 54, 90, 149, 159, 159, 163, 163, 184, 184, 193, 198, 198, 266, 371, 371, 398, 523, 529, 529, 532, 612, 649]}, "(ζ, ζ, ζ)": {"ζ = 0": [-21, -21, -21, 0, 0, 0, 143, 143, 143, 192, 192, 245, 261, 261, 261, 357, 357, 374, 523, 523, 529, 529, 646, 668], "ζ = 1/8*": [19, 27, 27, 36, 36, 46, 140, 147, 147, 192, 192, 244, 258, 258, 259, 355, 355, 375, 513, 513, 538, 538, 644, 670], "ζ = 1/4": [52, 59, 59, 70, 70, 88, 132, 154, 154, 196, 196, 242, 249, 249, 254, 348, 348, 376, 502, 502, 548, 548, 639, 673], "ζ = 3/8*": [78, 80, 80, 98, 98, 119, 120, 158, 158, 204, 204, 236, 236, 236, 252, 342, 342, 378, 494, 494, 555, 555, 635, 676], "ζ = 1/2": [86, 86, 99, 103, 110, 110, 132, 158, 158, 213, 213, 226, 226, 231, 252, 339, 339, 379, 491, 491, 557, 557, 633, 677]}}, "density_of_states": {"bin_width_cm-1": 40, "percent_of_modes": [1, 8, 13, 11, 12, 11, 6, 0, 5, 8, 0, 0, 7, 10, 0, 4, 4], "percent_imaginary": 0.3}, "mean_frequency_cm-1": null, "zero_point_energy_meV_per_atom": null, "vibrational_entropy_J_per_K_mol_atoms": null, "isochoric_heat_capacity_J_per_K_mol_atoms": null}, "ground_state": {"method": "r²SCAN", "program": "our DFT code", "energy_above_hull_meV_per_atom": 0, "magnetic_order": "none"}, "notes_on_the_results": {"notes": ["There are imaginary modes at 3 of the 8 wavevectors that were calculated. The lowest calculated mode is 21i cm⁻¹ at Γ. It has 100% of its kinetic energy on F. F moves furthest. So the crystal would probably distort at 0 K, unless zero-point motion prevents it. Heat can make such a structure stable, which harmonic phonons can't show.", "The optical frequencies at Γ are without the shift of the longitudinal modes, which takes none above the highest.", "The sums over the modes don't count as values, since they need every mode to be real. With every imaginary mode, which is 0.3% of all, taken as a real one of the same size, the sums over the zone give a mean frequency of 283 cm⁻¹, a zero-point energy of 52.6 meV per atom, and at 298 K an entropy of 25.9 and a heat capacity of 20.7 J/(K·mol of atoms). The lowest gap in the spectrum runs from 171 to 183 cm⁻¹."]}, "run_times": {"this_property": ["Our DFT code, r²SCAN single point, 32 runs: from 6 s (8 atoms, 4×4×4 k-mesh) to 44 s (32 atoms, 16 k-points) on 4 vCPUs (AMD EPYC), summing to 16 min.", "Our DFT code, r²SCAN DFPT permittivity and Born charges with their ground state (8 atoms, 4×4×4 k-mesh, further k-points of its own for the field's response): 9 s on 4 vCPUs (AMD EPYC).", "phonopy, phonon spectrum and thermal properties from given force constants (8 atoms): 2 s on 4 vCPUs (Intel Xeon).", "phonopy, phonon density of states from given force constants (8 atoms): 2 s on 4 vCPUs (Intel Xeon).", "phonopy, phonon dispersion from given force constants (8 atoms): 2 s on 4 vCPUs (Intel Xeon).", "Together these used 64 vCPU-minutes."]}}